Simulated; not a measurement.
{"formula": "Li2Co3MnO8", "space_group": "C2/m", "property": "altermagnetism and spin splitting", "method": {"name": "r²SCAN+U (U = 2.3 eV on Co and 1.7 eV on Mn)", "program": "dft", "known_error": "Its classing of a given order agreed with a second analysis for all 137 antiferromagnets in our tests, so it is as sure as the calculated order and structure."}, "notes": ["These values belong to the calculated collinear order, which may well not be the real one, and another order would have others.", "The remaining notes are on the crystal's structure and ground state.", "In our tests on oxides, the gap in r²SCAN with a U missed measured ones by 0.5 eV on average, and was about as often too wide as too narrow.", "r²SCAN+U can choose the wrong magnetic order, or give one to a crystal that really has none.", "With a U, an order of the d orbitals can distort a crystal far more than it really does."], "values": {"is_altermagnet": false, "largest_spin_moment_within_a_sphere_μB": 2.64}, "structure": {"cell": {"a": 9.783, "b": 5.679, "c": 5.659, "beta": 125.31}, "sites": [["Li", "4i", 0.3712, 0, 0.1184], ["Co", "2a", 0, 0, 0], ["Co", "4f", 0.25, 0.25, 0.5], ["Mn", "2c", 0, 0, 0.5], ["O", "4i", 0.2333, 0, 0.2606], ["O", "4i", 0.2359, 0, 0.7101], ["O", "8j", 0.0108, 0.2231, 0.2587]], "relaxed_in": "r²SCAN+U (U = 2.3 eV on Co and 1.7 eV on Mn)", "starting_structure": "a calculated one from the Materials Project"}, "ground_state": {"method": "r²SCAN+U", "program": "dft", "energy_above_hull_meV_per_atom": 7, "magnetic_order": "antiferromagnetic"}, "notes_on_the_results": {"notes": ["In the calculated order, spins are opposed in half of the Co1–Mn pairs at 2.83 Å. An element's sites are numbered as they come in the structure. The real crystal's pattern can be another.", "It isn't an altermagnet, since a translation takes one spin's atoms to the other's, which makes the two spins' bands the same at every k-point. None of the orders that were searched is one.", "The remaining notes are on the crystal's structure and ground state.", "The crystal's structure is within 0.1 Å of space group R-3m.", "The crystal's relaxation began in space group R-3m with 14 atoms in the primitive cell, and didn't keep that symmetry."]}}